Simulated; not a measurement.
{"formula": "K2UMoO6", "space_group": "I4/mmm", "property": "altermagnetism and spin splitting", "method": {"name": "r²SCAN+U (U = 1 eV on uranium and 2.7 eV on Mo)", "program": "dft", "known_error": "Its classing of a given order agreed with a second analysis for all 137 antiferromagnets in our tests, so it is as sure as the calculated order and structure."}, "notes": ["The values leave out spin–orbit coupling.", "The remaining notes are on the crystal's structure and ground state.", "The gap in r²SCAN+U may be too narrow, but a U on Mo or W can also open a gap in a crystal that is really a metal.", "r²SCAN+U can choose the wrong magnetic order, or give one to a crystal that really has none.", "With a U, an order of the d orbitals can distort a crystal far more than it really does."], "values": {"is_altermagnet": false, "largest_spin_moment_within_a_sphere_μB": 1.03}, "structure": {"cell": {"a": 5.83, "c": 8.268}, "sites": [["K", "4d", 0, 0.5, 0.25], ["U", "2a", 0, 0, 0], ["Mo", "2b", 0, 0, 0.5], ["O", "4e", 0, 0, 0.246], ["O", "8h", 0.2572, 0.2572, 0]], "relaxed_in": "r²SCAN+U (U = 1 eV on uranium and 2.7 eV on Mo)", "starting_structure": "a calculated one from the Alexandria database"}, "ground_state": {"method": "r²SCAN+U", "program": "dft", "energy_above_hull_meV_per_atom": 77, "magnetic_order": "antiferromagnetic"}, "notes_on_the_results": {"notes": ["In the calculated order, spins are opposed in 2/3 of the Mo–Mo pairs at 5.84 Å and in none at 8.24 Å. The real crystal's pattern can be another.", "It isn't an altermagnet, since a translation takes one spin's atoms to the other's, which makes the two spins' bands the same at every k-point. None of the orders that were searched is one.", "The remaining notes are on the crystal's structure and ground state.", "The crystal's structure is within 0.1 Å of space group Fm-3m.", "The crystal's relaxation began in space group Fm-3m with 10 atoms in the primitive cell, and didn't keep that symmetry."]}}